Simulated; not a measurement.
{"formula": "SrCa3Au", "space_group": "Pm-3m", "property": "electric field gradients and quadrupole couplings", "method": {"name": "r²SCAN", "program": "dft", "known_error": "These runs use the DFT code's usual PAW data, as the ground state did."}, "notes": ["The gradients are for atoms at rest. Vzz is the tensor's principal value of largest size. A coupling is the size of eQVzz/h, for the isotope's tabulated quadrupole moment Q (Stone, IAEA, INDC(NDS)-0833, 2021).", "Spin–orbit coupling is left out, which can move the gradients at and beside Au. In our tests it moved some heavy elements' by next to nothing, and Bi's in Bi₂Se₃ by over half.", "The gradients are those of the magnetic state, whose order, uneven filling of the orbitals or slight distortion can give a site a gradient or an asymmetry that the structure's symmetry forbids. Where it makes a site's atoms differ, the largest is given. An NQR line leaves out the hyperfine field of that order, which would split it.", "The remaining notes are on the crystal's structure and ground state.", "r²SCAN can give a metal moments that are too large, or that the real one lacks, and can choose the wrong order."], "structure": {"cell": {"a": 5.855}, "sites": [["Sr", "1a", 0, 0, 0], ["Ca", "3c", 0, 0.5, 0.5], ["Au", "1b", 0.5, 0.5, 0.5]], "relaxed_in": "r²SCAN", "starting_structure": "a calculated one from the Alexandria database"}, "values": {"sites": {"Sr": {"Vzz_1e21_V_per_m2": 0.0}, "Ca": {"Vzz_1e21_V_per_m2": -4.24, "asymmetry": 0.0, "Vzz_axis": "along ⟨100⟩ (towards a neighbouring Au)", "isotope": "43Ca", "quadrupole_coupling_size_MHz": 4.18, "highest_NQR_line_MHz": 0.896}, "Au": {"Vzz_1e21_V_per_m2": 0.0}}}, "ground_state": {"method": "r²SCAN", "program": "dft", "energy_above_hull_meV_per_atom": 38, "magnetic_order": "ferromagnetic"}, "notes_on_the_results": {"notes": ["Among the atoms of Ca, Vzz lies along 3 different directions."]}, "run_times": {"this_property": ["r²SCAN single point with electric field gradients (5 atoms, 2,048 k-points, spin-polarised): 4.3 min on 4 vCPUs (Intel Xeon).", "r²SCAN single point with electric field gradients on a coarser k-mesh as a check (5 atoms, 11×11×11 k-mesh, spin-polarised): 88 s on 4 vCPUs (Intel Xeon).", "Together these used 23 vCPU-minutes."]}}